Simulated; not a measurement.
{"formula": "CuGaOS", "space_group": "P2_1/c", "property": "infrared spectrum", "method": {"name": "r²SCAN, from the harmonic vibrations at Γ and the Born charges", "program": "dft", "known_error": "In our tests of r²SCAN on 200 measured infrared and Raman lines of 41 crystals, half of the frequencies were within 1.6% and nine in ten within 7%, soft ones worst, but no intensity was compared with a measurement."}, "notes": ["By symmetry, the optical modes are 12Ag + 12Bg, seen in Raman spectra alone; and 11Au + 10Bu, seen in infrared spectra alone.", "Only a few kinds of bond are examined in naming a mode's motion, so it may also stretch others.", "The lines are at their harmonic, transverse frequencies, and a negative one is imaginary. Stability away from Γ wasn't calculated. Intensities are areas, averaged over directions and for a mole of the formula as it's written. A relative one has the largest as 100, and is null where symmetry forbids the line. Brackets give the direction of the field that is absorbed. Only the main shares of the kinetic energy are given.", "The remaining notes are on the crystal's structure and ground state.", "r²SCAN puts Cu's and Ag's filled d levels too high, so such a compound's gap is typically 0.6 to 1.1 eV too narrow, and can close."], "caution": "Some of these results are doubtful; see the notes after them.", "values": {"infrared_active_lines": 21, "strongest_line_cm-1": null, "as_calculated_for_the_unstable_structure": {"strongest_line_cm-1": 512, "its_intensity_km_per_mol": 625, "total_intensity_km_per_mol": 1904, "highest_polar_longitudinal_frequency_cm-1": 696, "lines": [{"frequency_cm-1": -25, "symmetry": "Bg", "relative_intensity": null, "raman_active": true, "kinetic_energy": "Cu 70%, S 29%"}, {"frequency_cm-1": 25, "symmetry": "Au (∥ b)", "relative_intensity": 0, "raman_active": false, "kinetic_energy": "Cu 71%, Ga 16%"}, {"frequency_cm-1": 33, "symmetry": "Bu (⊥ b)", "relative_intensity": 0, "raman_active": false, "kinetic_energy": "Cu 52%, Ga 35%"}, {"frequency_cm-1": 39, "symmetry": "Au (∥ b)", "relative_intensity": 0, "raman_active": false, "kinetic_energy": "Cu 64%, Ga 21%"}, {"frequency_cm-1": 40, "symmetry": "Ag", "relative_intensity": null, "raman_active": true, "kinetic_energy": "Cu 93%"}, {"frequency_cm-1": 76, "symmetry": "Au (∥ b)", "relative_intensity": 0, "raman_active": false, "kinetic_energy": "Cu 75%"}, {"frequency_cm-1": 78, "symmetry": "Bg", "relative_intensity": null, "raman_active": true, "kinetic_energy": "Cu 98%"}, {"frequency_cm-1": 82, "symmetry": "Ag", "relative_intensity": null, "raman_active": true, "kinetic_energy": "Cu 80%, S 19%"}, {"frequency_cm-1": 91, "symmetry": "Bu (⊥ b)", "relative_intensity": 0, "raman_active": false, "kinetic_energy": "Cu 79%"}, {"frequency_cm-1": 93, "symmetry": "Ag", "relative_intensity": null, "raman_active": true, "kinetic_energy": "Ga 62%, O 35%"}, {"frequency_cm-1": 109, "symmetry": "Ag", "relative_intensity": null, "raman_active": true, "kinetic_energy": "Cu 85%"}, {"frequency_cm-1": 110, "symmetry": "Bg", "relative_intensity": null, "raman_active": true, "kinetic_energy": "Cu 61%, Ga 24%"}, {"frequency_cm-1": 122, "symmetry": "Bu (⊥ b)", "relative_intensity": 2, "raman_active": false, "kinetic_energy": "Cu 64%, Ga 20%"}, {"frequency_cm-1": 139, "symmetry": "Ag", "relative_intensity": null, "raman_active": true, "kinetic_energy": "Ga 51%, O 38%"}, {"frequency_cm-1": 142, "symmetry": "Bg", "relative_intensity": null, "raman_active": true, "kinetic_energy": "Ga 61%, Cu 23%"}, {"frequency_cm-1": 151, "symmetry": "Au (∥ b)", "relative_intensity": 3, "raman_active": false, "kinetic_energy": "Ga 57%, S 25%"}, {"frequency_cm-1": 176, "symmetry": "Bg", "relative_intensity": null, "raman_active": true, "kinetic_energy": "Ga 73%, S 16%"}, {"frequency_cm-1": 202, "symmetry": "Au (∥ b)", "relative_intensity": 0, "raman_active": false, "kinetic_energy": "O 44%, S 31%, Cu 19%"}, {"frequency_cm-1": 206, "symmetry": "Ag", "relative_intensity": null, "raman_active": true, "kinetic_energy": "Ga 75%, O 24%"}, {"frequency_cm-1": 224, "symmetry": "Bu (⊥ b)", "relative_intensity": 4, "raman_active": false, "kinetic_energy": "Ga 40%, O 33%, S 17%"}, {"frequency_cm-1": 234, "symmetry": "Bu (⊥ b)", "relative_intensity": 13, "raman_active": false, "kinetic_energy": "S 55%, Cu 20%, Ga 16%"}, {"frequency_cm-1": 243, "symmetry": "Ag", "relative_intensity": null, "raman_active": true, "kinetic_energy": "S 82%"}, {"frequency_cm-1": 246, "symmetry": "Au (∥ b)", "relative_intensity": 9, "raman_active": false, "kinetic_energy": "S 36%, O 24%, Ga 20%"}, {"frequency_cm-1": 254, "symmetry": "Bg", "relative_intensity": null, "raman_active": true, "kinetic_energy": "O 52%, S 23%"}, {"frequency_cm-1": 258, "symmetry": "Au (∥ b)", "relative_intensity": 3, "raman_active": false, "kinetic_energy": "Ga 40%, S 39%, O 18%"}, {"frequency_cm-1": 260, "symmetry": "Bu (⊥ b)", "relative_intensity": 3, "raman_active": false, "kinetic_energy": "S 93%"}, {"frequency_cm-1": 265, "symmetry": "Bg", "relative_intensity": null, "raman_active": true, "kinetic_energy": "S 43%, Cu 26%, O 22%"}, {"frequency_cm-1": 266, "symmetry": "Ag", "relative_intensity": null, "raman_active": true, "kinetic_energy": "S 67%, Cu 26%"}, {"frequency_cm-1": 269, "symmetry": "Ag", "relative_intensity": null, "raman_active": true, "kinetic_energy": "Ga 54%, S 37%"}, {"frequency_cm-1": 280, "symmetry": "Au (∥ b)", "relative_intensity": 0, "raman_active": false, "kinetic_energy": "Ga 50%, S 46%"}, {"frequency_cm-1": 283, "symmetry": "Bg", "relative_intensity": null, "raman_active": true, "kinetic_energy": "S 94%"}, {"frequency_cm-1": 317, "symmetry": "Bu (⊥ b)", "relative_intensity": 4, "raman_active": false, "kinetic_energy": "O 45%, Ga 43%"}, {"frequency_cm-1": 341, "symmetry": "Bg", "relative_intensity": null, "raman_active": true, "kinetic_energy": "Ga 77%"}, {"frequency_cm-1": 381, "symmetry": "Bu (⊥ b)", "relative_intensity": 29, "raman_active": false, "kinetic_energy": "S 66%, Ga 33%"}, {"frequency_cm-1": 405, "symmetry": "Au (∥ b)", "relative_intensity": 0, "raman_active": false, "kinetic_energy": "S 77%, Ga 21%"}, {"frequency_cm-1": 410, "symmetry": "Bg", "relative_intensity": null, "raman_active": true, "kinetic_energy": "S 65%, Ga 33%"}, {"frequency_cm-1": 444, "symmetry": "Ag", "relative_intensity": null, "raman_active": true, "kinetic_energy": "S 66%, Ga 29%"}, {"frequency_cm-1": 485, "symmetry": "Ag", "relative_intensity": null, "raman_active": true, "kinetic_energy": "O 87%", "motion": "stretches Ga–O"}, {"frequency_cm-1": 512, "symmetry": "Bu (⊥ b)", "relative_intensity": 100, "raman_active": false, "kinetic_energy": "O 82%, Ga 18%", "motion": "stretches Ga–O"}, {"frequency_cm-1": 517, "symmetry": "Bg", "relative_intensity": null, "raman_active": true, "kinetic_energy": "O 96%", "motion": "stretches Ga–O"}, {"frequency_cm-1": 539, "symmetry": "Au (∥ b)", "relative_intensity": 20, "raman_active": false, "kinetic_energy": "O 87%", "motion": "stretches Ga–O"}, {"frequency_cm-1": 648, "symmetry": "Bu (⊥ b)", "relative_intensity": 73, "raman_active": false, "kinetic_energy": "O 92%", "motion": "stretches Ga–O"}, {"frequency_cm-1": 671, "symmetry": "Au (∥ b)", "relative_intensity": 39, "raman_active": false, "kinetic_energy": "O 94%", "motion": "stretches Ga–O"}, {"frequency_cm-1": 753, "symmetry": "Ag", "relative_intensity": null, "raman_active": true, "kinetic_energy": "O 94%", "motion": "stretches Ga–O"}, {"frequency_cm-1": 796, "symmetry": "Bg", "relative_intensity": null, "raman_active": true, "kinetic_energy": "O 97%", "motion": "stretches Ga–O"}]}}, "structure": {"cell": {"a": 8.685, "b": 5.255, "c": 5.884, "beta": 86.36}, "sites": [["Cu", "4e", 0.0231, 0.2452, 0.4938], ["Ga", "4e", 0.3911, 0.0846, 0.6725], ["O", "4e", 0.468, 0.1907, 0.3785], ["S", "4e", 0.1461, 0.5139, 0.2384]], "relaxed_in": "r²SCAN", "starting_structure": "a calculated one from the Open Quantum Materials Database"}, "ground_state": {"method": "r²SCAN", "program": "dft", "energy_above_hull_meV_per_atom": 90, "magnetic_order": "none"}, "notes_on_the_results": {"notes": ["No line or strength counts as a value, since the structure is unstable.", "The Born charges, as means over directions and each element's atoms, are 0.83 for Cu, 2.91 for Ga, −2.49 for O and −1.25 for S. A line's dipole needn't follow from the mean Born charges, since their principal values run from 1.92 to 4.10 for Ga, from −3.62 to −1.14 for O and from −1.72 to −1.00 for S.", "An imaginary frequency means that in r²SCAN the crystal would distort along that vibration. Moving the atoms along the vibration at 25i cm⁻¹ would lower the space group to P-1."]}, "run_times": {"this_property": ["r²SCAN DFPT Γ-point phonons, permittivity and Born charges with their ground state (16 atoms, 150 k-points, further k-points of its own for the field's response): 2.3 min on 16 vCPUs (AMD EPYC)."]}}